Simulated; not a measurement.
{"material": "amorphous B₅₉C₄₁ at 1.864 g/cm³", "family": "covalent amorphous films", "design": {"base": "B", "second": "C", "second_percent": 41, "third": null, "third_percent": 0, "fourth": null, "fourth_percent": 0, "packing": 66}, "nominal_atomic_percent": {"B": 59.0, "C": 41.0}, "method": "One cell of this glass, which learned potentials quenched from the melt and DFT then relaxed. One cell's values scatter about the glass's. Springs hindered gas molecules from forming while it was hot, and where there is Si they also hinder any O from bonding to C or H. The density is an input. So fast a quench leaves far more dangling bonds than a real film has, and the composition may really crystallise or unmix. VASP then calculated the cells in r²SCAN+rVV10 at one k-point, without spin. A cell counts as relaxed if no force is over 0.15 eV/Å. A learned potential proposes how the ions follow a strain or a field, and directions in which it slides are pinned. That can leave one cell's modulus a fifth too high. The moduli are Voigt's averages, an upper bound. Neighbours are counted within 0.4 Å of the sum of their covalent radii but not across four-membered rings, and their means are over the atoms other than hydrogen. The mean bond length averages each kind of bond's median, and leaves out bonds to hydrogen. The formation energy is from the elements' crystals and molecules, whose runs had their own cutoff and k-meshes, with no correction. The electrons' responses are plain r²SCAN's. The spectrum is of independent electrons on a finer mesh, with the empty bands raised by HSE06's shift. The index is at 633 nm, from ε∞ in a finite field, with that spectrum's dispersion. A defect's absorption can pull a cell's index below √ε∞.", "check_against_measurements": {"summary": "Against measurements on deposited films, at their measured densities, this method's mean error, and its root-mean-square error in a change, were: Young's modulus 15% high and 31% (9 cases, and 4 with no value); index 31% high and 76% (10 cases, and 7 with no value); dielectric constant κ 4% low and 23% (13 cases, and 1 with no value). Over amorphous materials of all sorts, they were 1% high and 2% for 50 bond lengths, and 1% high and 13% for 53 coordination numbers. The index did no better than predicting no change. No formation energy or thermal conductivity was compared.", "properties": {"Young's modulus": {"bar": "missed, with an error in a change of 31%, against a bar of 22% and 143% for predicting no change", "least_change_taken_as_resolved": "37%"}, "dielectric constant κ": {"bar": "missed, with an error in a change of 23%, against a bar of 15% and 40% for predicting no change", "least_change_taken_as_resolved": "27%"}, "mean bond length": {"bar": "missed, with an error in a change of 2.7% among films, against a bar of 2% and 22% for predicting no change", "least_change_taken_as_resolved": "4%"}, "mean coordination number": {"bar": "missed, with an error in a change of 13% (15% among films), against a bar of 10% and 69% for predicting no change", "least_change_taken_as_resolved": "17%"}}, "failed": {"refractive index": "an error in a change of 76%, against a bar of 3.5% and 18% for predicting no change"}}, "atoms_in_the_cell": {"B": 60, "C": 42}, "density_g_per_cm3": 1.864, "youngs_modulus_gpa": 191.482, "mean_coordination": 4.039, "mean_bond_length_angstrom": 1.654, "formation_energy_ev_per_atom": 0.418, "pressure_gpa": -5.322, "bulk_modulus_gpa": 105.651, "shear_modulus_gpa": 79.922, "failures": [], "structure_from_the_learned_potential": {"cubic_cell_side_angstrom": 10.09, "positions_angstrom": {"B": [[1.153, 0.482, 1.017], [3.222, 7.37, 3.497], [8.591, 2.204, 9.184], [7.386, 1.763, 3.877], [8.32, 3.818, 9.823], [6.423, 7.835, 9.852], [1.082, 5.402, 5.734], [9.693, 6.13, 0.055], [4.569, 6.759, 7.85], [4.629, 0.893, 5.616], [8.324, 3.994, 4.825], [6.328, 0.378, 2.191], [9.001, 7.701, 0.178], [2.279, 5.992, 3.706], [5.458, 10.038, 4.433], [6.213, 6.981, 7.114], [4.947, 9.087, 9.775], [2.971, 7.627, 1.68], [6.501, 6.253, 5.579], [3.273, 9.847, 5.896], [1.663, 1.641, 5.581], [9.952, 9.727, 8.453], [6.281, 5.227, 10.088], [1.301, 6.095, 0.238], [4.856, 1.1, 8.167], [3.643, 5.89, 2.328], [7.729, 0.596, 1.161], [5.52, 7.938, 1.198], [5.415, 5.531, 3.02], [4.896, 9.909, 1.25], [2.791, 0.406, 3.442], [4.847, 5.485, 1.319], [4.425, 4.027, 7.771], [7.703, 6.645, 4.112], [0.232, 8.289, 1.345], [3.87, 1.036, 0.379], [4.612, 8.359, 4.199], [8.926, 7.26, 1.748], [7.865, 9.313, 3.033], [4.244, 1.353, 3.983], [5.97, 6.412, 8.888], [8.869, 1.385, 3.172], [0.648, 7.651, 9.794], [7.165, 7.621, 8.262], [5.686, 6.848, 4.169], [0.383, 6.511, 1.939], [6.294, 4.696, 1.743], [5.172, 8.556, 7.124], [3.786, 8.431, 8.457], [6.008, 3.861, 5.491], [5.65, 3.8, 3.687], [1.123, 0.648, 2.979], [4.469, 10.04, 2.936], [3.464, 4.241, 1.439], [2.61, 1.715, 2.028], [4.532, 7.312, 9.564], [9.666, 3.411, 7.095], [3.334, 8.857, 2.92], [6.385, 7.39, 2.639], [5.13, 5.299, 4.937]], "C": [[0.45, 2.383, 4.89], [2.523, 5.453, 5.12], [8.616, 5.492, 4.504], [6.802, 0.234, 3.717], [2.257, 8.91, 8.12], [3.965, 3.342, 9.106], [9.53, 2.112, 7.937], [2.403, 1.02, 0.674], [3.707, 5.387, 5.778], [0.017, 5.714, 4.523], [4.313, 2.01, 9.342], [9.921, 4.716, 7.975], [5.054, 1.824, 6.801], [7.91, 7.689, 2.933], [0.192, 0.951, 7.704], [8.866, 0.165, 2.193], [0.194, 9.828, 1.866], [4.236, 6.958, 0.991], [5.025, 9.623, 8.326], [3.675, 5.41, 7.305], [6.994, 3.182, 4.43], [0.207, 1.646, 3.69], [2.265, 9.862, 7.046], [2.273, 5.335, 7.987], [2.308, 5.186, 9.465], [7.904, 8.384, 9.316], [9.62, 3.239, 5.53], [0.754, 6.02, 3.374], [1.039, 5.288, 7.3], [4.679, 9.201, 5.691], [9.313, 4.922, 9.201], [8.173, 0.811, 9.788], [3.521, 2.981, 2.35], [1.004, 8.676, 8.684], [7.247, 4.323, 0.703], [1.326, 0.811, 6.864], [4.478, 2.785, 3.327], [3.161, 4.228, 10.004], [5.252, 3.193, 6.708], [2.999, 1.001, 4.968], [1.554, 7.381, 1.094], [8.532, 9.709, 9.142]]}}, "structure_relaxed_by_dft": {"cubic_cell_side_angstrom": 10.09, "positions_angstrom": {"B": [[1.168, 0.419, 0.96], [3.285, 7.128, 3.365], [8.565, 2.217, 9.132], [7.369, 1.755, 3.8], [8.283, 3.798, 9.753], [6.48, 7.941, 9.785], [1.063, 5.382, 5.825], [9.725, 6.096, 9.951], [4.615, 6.726, 7.828], [4.596, 0.905, 5.551], [8.247, 3.971, 4.805], [6.343, 0.318, 2.083], [9.005, 7.645, 0.179], [2.142, 6.124, 3.952], [5.4, 10.036, 4.331], [6.242, 6.929, 7.135], [4.801, 9.167, 9.68], [2.943, 7.472, 1.706], [6.547, 6.073, 5.705], [3.258, 9.834, 5.879], [1.626, 1.643, 5.59], [10.036, 9.769, 8.536], [6.402, 5.506, 0.108], [1.319, 6.038, 0.192], [4.817, 1.143, 8.118], [3.861, 5.908, 2.111], [7.79, 0.609, 1.119], [5.435, 8.203, 0.941], [5.389, 5.56, 3.038], [4.912, 9.839, 1.279], [2.718, 0.288, 3.514], [5.539, 6.424, 1.506], [4.502, 3.999, 7.812], [7.634, 6.668, 4.15], [0.206, 8.253, 1.34], [3.879, 0.998, 0.314], [4.663, 8.345, 4.167], [8.861, 7.253, 1.766], [7.857, 9.332, 3.038], [4.191, 1.299, 3.897], [6.029, 6.504, 8.877], [8.846, 1.412, 3.107], [0.643, 7.616, 9.818], [7.197, 7.646, 8.235], [5.782, 6.771, 4.351], [0.286, 6.599, 2.143], [6.416, 4.898, 1.689], [5.178, 8.569, 7.069], [3.748, 8.41, 8.37], [6.041, 3.913, 5.496], [5.576, 3.764, 3.719], [1.128, 0.623, 2.966], [4.328, 9.915, 2.928], [3.393, 4.298, 1.548], [2.451, 1.741, 2.035], [4.493, 7.348, 9.5], [9.638, 3.373, 7.026], [3.262, 8.687, 3.063], [6.382, 7.172, 2.876], [5.088, 5.273, 4.953]], "C": [[0.409, 2.338, 4.863], [2.489, 5.388, 5.201], [8.523, 5.494, 4.619], [6.746, 0.259, 3.63], [2.242, 8.87, 8.072], [4.072, 3.346, 9.181], [9.529, 2.111, 7.909], [2.444, 0.948, 0.708], [3.691, 5.357, 5.831], [10.024, 5.707, 4.681], [4.393, 2.002, 9.373], [9.984, 4.594, 7.957], [4.999, 1.85, 6.735], [7.873, 7.722, 2.95], [0.256, 0.979, 7.78], [8.872, 0.129, 2.15], [0.191, 9.789, 1.817], [4.175, 7.051, 0.877], [5.024, 9.655, 8.256], [3.706, 5.348, 7.342], [6.942, 3.171, 4.329], [0.197, 1.643, 3.612], [2.251, 9.852, 7.025], [2.323, 5.265, 8.032], [2.392, 5.138, 9.503], [7.965, 8.438, 9.263], [9.541, 3.191, 5.473], [0.667, 6.088, 3.545], [1.089, 5.202, 7.363], [4.666, 9.172, 5.653], [9.335, 4.836, 9.174], [8.171, 0.845, 9.764], [3.344, 3.002, 2.406], [1.011, 8.66, 8.72], [7.281, 4.391, 0.653], [1.358, 0.849, 6.897], [4.384, 2.767, 3.295], [3.295, 4.237, 10.073], [5.338, 3.203, 6.719], [2.969, 1.008, 4.959], [1.485, 7.253, 1.184], [8.566, 9.74, 9.143]]}}, "run_times": ["melt and quenches on learned NEPs in LAMMPS, and an anneal on PET-MAD-S 1.6, 6 runs (98 to 102 atoms): 2,603 to 7,208 s each on 4 vCPUs (AMD EPYC, Intel Xeon).", "r²SCAN+rVV10 relaxation in VASP, 5 runs (98 to 102 atoms): 532 to 1,086 s each on 16 vCPUs (AMD EPYC, Intel Xeon).", "r²SCAN response to a field in VASP, 2 runs (98 to 102 atoms): 1,342 to 1,860 s each on 16 vCPUs (AMD EPYC).", "r²SCAN+rVV10 force constants in VASP, 2 runs (98 to 102 atoms): 346 to 536 s each on 16 vCPUs (AMD EPYC, Intel Xeon).", "r²SCAN+rVV10 elastic constants in VASP, 5 runs (98 to 102 atoms): 703 to 1,711 s each on 16 vCPUs (AMD EPYC).", "HSE06 levels in VASP, 4 runs (98 to 102 atoms): 47 to 105 s each on 16 vCPUs (AMD EPYC, Intel Xeon).", "r²SCAN optical spectrum in VASP, 4 runs (98 to 102 atoms): 178 to 258 s each on 16 vCPUs (AMD EPYC, Intel Xeon).", "r²SCAN response to a field in VASP (again, by damped steps, as the Born charges had missed their sum rule) (102 atoms): 4,901 s on 16 vCPUs (Intel Xeon).", "r²SCAN response to a field in VASP, with no result, 2 runs: 42 to 2,252 s each on 16 vCPUs (AMD EPYC, Intel Xeon)."]}